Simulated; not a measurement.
{"formula": "CoFeO(BO3)", "space_group": "Pnma", "property": "orbital make-up of the electronic states", "method": {"name": "r²SCAN+U (U = 2.3 eV on Co and 2.5 eV on Fe), with Löwdin's projections of the states", "program": "our DFT code", "known_error": "In our tests on eleven compounds of Cr to Ni, VASP's U, which acts on other orbitals than our DFT code's, gave the d states 1 to 9 points more of the valence edge, in one made the lowest empty state another band's, and moved the d states' centre up by up to 0.4 eV and the anion's p down by up to 0.6 in the five where those were compared, while another choice of orbitals often changes a share by 10 to 60% of itself."}, "notes": ["Our DFT code projects the states on free atoms' orbitals, made orthogonal by Löwdin's method, and our own script averages over energy, so counts and shares are approximate.", "A shell's centre is the mean energy of the middle 80% of its filled states, over all its element's atoms, and its marks are the means around their 10% and 90% points. Its count includes its share of the bonds, so a formally empty shell has one too.", "What a shell has below the lowest energy that is counted, as in the 2s bands of N, O and F, is left out, so its count can be short.", "Energies are from the valence-band top, and states are counted down to −12 eV. A shell may have gaps between its marks, so its centre is a mean and needn't be a level. Weight in a distant band can pull a mark far out, and the centre too.", "The U lowers the filled states of the shell that it acts on and raises the empty ones, so these figures depend on its size.", "The shares of the highest filled and the lowest empty state are means over any states that are degenerate with them. Those within 0.3 eV can differ, since a flatter band nearby can outweigh that state.", "The rest of the states lies in shells that aren't named, such as most elements' outer s, or in no orbital, as between the atoms. Most metals' empty p shells aren't projected on, so their neighbours' counts and shares take in part of that weight.", "The remaining notes are on the crystal's structure and ground state.", "In our tests on oxides, the gap in r²SCAN with a U missed measured ones by 0.5 eV on average, and was about as often too wide as too narrow.", "r²SCAN+U can choose the wrong magnetic order, or give one to a crystal that really has none."], "caution": "The crystal's structure or ground state is in some doubt; see the notes after the results.", "structure": {"cell": {"a": 9.334, "b": 3.114, "c": 9.394}, "sites": [["Co", "4c", 0.1015, 0.25, 0.1855], ["Fe", "4c", 0.1174, 0.25, 0.5679], ["B", "4c", 0.1682, 0.25, 0.8708], ["O", "4c", 0.0077, 0.25, 0.3837], ["O", "4c", 0.0243, 0.25, 0.8703], ["O", "4c", 0.2426, 0.25, 1.0001], ["O", "4c", 0.2447, 0.25, 0.7436]], "relaxed_in": "r²SCAN+U (U = 2.3 eV on Co and 2.5 eV on Fe)", "starting_structure": "a calculated one from the Alexandria database"}, "values": {"filled_shells": {"Co 3d": {"electrons_per_atom": 7.2, "centre_eV": -2.52, "lower_mark_eV": -5.4, "upper_mark_eV": -0.4}, "Fe 3d": {"electrons_per_atom": 5.6, "centre_eV": -6.56, "lower_mark_eV": -8.1, "upper_mark_eV": -2.7}, "B 2p": {"electrons_per_atom": 1.0, "centre_eV": -5.71, "lower_mark_eV": -7.4, "upper_mark_eV": -2.9}, "O 2p": {"electrons_per_atom": 5.1, "centre_eV": -4.01, "lower_mark_eV": -7.3, "upper_mark_eV": -1.1}}, "shares_within_0.3_eV_of_the_valence_band_top_percent": {"Co 3d": 62, "O 2p": 35, "Fe 3d": 2, "the rest": 1}, "shares_within_0.3_eV_of_the_conduction_band_bottom_percent": {"Fe 3d": 93, "O 2p": 5, "the rest": 2}, "shares_of_the_highest_filled_state_percent": {"Co 3d": 57, "O 2p": 40, "Fe 3d": 1, "the rest": 2}, "shares_of_the_lowest_empty_state_percent": {"Fe 3d": 92, "O 2p": 4, "the rest": 4}, "other_spins_edge_below_the_valence_band_top_eV": 0.07, "other_spins_edge_above_the_conduction_band_bottom_eV": 2.03, "top_and_bottom_have_opposite_spins": true}, "ground_state": {"method": "r²SCAN+U", "program": "our DFT code", "energy_above_hull_meV_per_atom": 25, "magnetic_order": "ferrimagnetic"}, "notes_on_the_results": {"notes": ["The remaining notes are on the crystal's structure and ground state.", "In rougher runs, whose k-points may differ, another magnetic order lies only 1.4 meV per Co or Fe atom above the one that is given, and has a gap in r²SCAN+U that is about 0.4 eV wider.", "The electrons with a U may settle in several states, and this is the lowest that a search found in this cell."]}, "run_times": {"this_property": ["Our DFT code, r²SCAN+U single point with density of states (28 atoms, 72 k-points, 648-point k-mesh for the density of states, spin-polarised): 1.8 min on 16 vCPUs (AMD EPYC)."]}}